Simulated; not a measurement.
{"formula": "LuNiC2", "space_group": "Amm2", "property": "sound speeds, the Debye temperature, and rough estimates of the thermal conductivity", "method": {"name": "Christoffel's equation for sound, starting from the crystal as relaxed in r²SCAN", "program": "VASP 6.6.1", "run_in": "r²SCAN", "by_quantity": ["Debye temperature, longitudinal speed of sound, transverse speed of sound: r²SCAN, from the elastic constants"], "in_general": "The elastic constants, from strained cells in the ground state's own method, give the speeds and the Debye temperature. Cahill's model gives the conductivity of a glass, and Slack's formula a rough one for the crystal, with no scattering calculated and the anharmonicity guessed from Poisson's ratio. In our test on 51 measured crystals, with r²SCAN's elastic constants, Slack's was typically off by a factor of 2.6, either way. The ground state's own program gives the stresses. Our own scripts fit the elastic constants to them, and apply the published formulas."}, "values": {"longitudinal_sound_speed_of_a_polycrystal_in_km/s": 5.9, "shear_sound_speed_of_a_polycrystal_in_km/s": 3.43, "Debye_mean_of_the_sound_speeds_in_km/s": 3.76, "highest_sound_speed_in_any_direction_in_km/s": 6.92, "lowest_sound_speed_in_any_direction_in_km/s": 3.08, "acoustic_impedance_of_a_polycrystal_in_MRayl": 55.0, "Debye_temperature_from_the_elastic_constants_in_K": 497, "least_lattice_thermal_conductivity_at_300_K_by_Cahill's_model_in_W/(m_K)": 1.18, "lattice_thermal_conductivity_at_300_K_by_Slack's_formula_in_W/(m_K)": null}, "structure": {"cell": {"a": 3.471, "b": 4.458, "c": 5.929}, "sites": [["Lu", "2a", 0, 0, 0], ["Ni", "2b", 0.5, 0, 0.3905], ["C", "4e", 0.5, 0.1539, 0.6999]], "relaxed_in": "r²SCAN", "starting_structure": "a calculated one from the Materials Project"}, "notes_on_the_results": {"notes": ["Sound, from the elastic constants by VASP's r²SCAN: in a polycrystal 5.90 km/s lengthwise and 3.43 in shear, from a bulk modulus of 178 GPa, a shear modulus of 110 GPa and a density of 9.33 g/cm³. Its acoustic impedance is 55.0 MRayl.", "The three waves' speeds in km/s are 5.03, 3.18 and 3.08 along a; 6.83, 3.94 and 3.08 along b; 6.29, 3.94 and 3.18 along c. Over all directions they range from 3.08 to 6.92.", "Debye temperature: 497 K, from a mean speed of 3.76 km/s, which is over the single crystal's directions and weights the slowest waves most.", "Cahill's model gives 1.18 W/(m K) at 300 K for the conductivity that its lattice would have as a glass, which is roughly the least that it could have.", "In r²SCAN it is a metal, whose electrons carry and scatter heat, so Slack's estimate is left out."]}, "run_times": {"this_calculation": ["The learned potential PET-OMat, finite-difference Hessian to precondition DFT's relaxation, 6 runs (4 atoms): 7 to 8 s each on 4 vCPUs (Intel Xeon), summing to 44 s.", "VASP, r²SCAN relaxation in a fixed cell for the elastic constants, 6 runs (4 atoms, 8,400 k-points): from 46 min to 81 min (both of those: 3 steps) on 32 vCPUs, summing to 6.6 h.", "Together these used 212 vCPU-hours."]}}